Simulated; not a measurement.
{"formula": "Bi2WO6", "space_group": "Pca2_1", "property": "relaxed structure and ground state", "method": {"name": "vdW-DF2", "program": "VASP 6.6.1", "in_general": "The crystal is relaxed with density functional theory in VASP, a plane-wave PAW code, using vdW-DF2, a nonlocal van der Waals functional, with spin. DFT starts from a learned potential's guess (PET-MAD or PET-OMat) where that lies near the starting structure, and from the starting structure too where the guess goes far. A few collinear magnetic orders are tried wherever a moment survives, and the relaxation keeps the starting symmetry unless such an order lowers it. All this is at 0 K, for perfectly ordered crystals, without zero-point energy, spin–orbit coupling or a Hubbard U. VASP gives the energies, forces and stresses, and our own optimiser moves the atoms and the cell, with the stress corrected for the finite cutoff."}, "caution": "Some of these results are doubtful; see the notes after them.", "values": {"volume_Å3_per_atom": 15.41, "density_g_per_cm3": 8.35, "formation_energy_eV_per_atom": -1.976, "band_gap_eV": 2.42, "magnetic_order": "none"}, "structure": {"cell": {"a": 5.689, "b": 17.013, "c": 5.732}, "sites": [["Bi", "4a", 0.0254, 0.076, 0], ["Bi", "4a", 0.025, 0.576, 0.4971], ["W", "4a", -0.0006, 0.75, 0.0395], ["O", "4a", 0.0958, 0.1474, 0.6272], ["O", "4a", 0.0965, 0.6475, 0.1251], ["O", "4a", 0.2307, 0.7775, 0.8354], ["O", "4a", 0.2625, 0.2775, 0.8417], ["O", "4a", 0.2358, 0.9993, 0.2855], ["O", "4a", 0.2365, 0.4991, 0.7825]], "relaxed_in": "vdW-DF2", "starting_structure": "a measured one from the Crystallography Open Database", "before_relaxation": {"space_group": "Pca2_1", "cell": {"a": 5.434, "b": 16.432, "c": 5.456}, "sites": [["Bi", "4a", 0.0141, 0.0747, 0], ["Bi", "4a", 0.0261, 0.5803, 0.488], ["W", "4a", 0.0016, 0.7512, 0.015], ["O", "4a", 0.045, 0.1388, 0.595], ["O", "4a", 0.071, 0.6435, 0.078], ["O", "4a", 0.205, 0.7651, 0.771], ["O", "4a", 0.212, 0.265, 0.848], ["O", "4a", 0.238, 0.999, 0.282], ["O", "4a", 0.241, 0.5032, 0.773]]}}, "measured": ["Measured at 296 K: a = 5.434 Å, b = 16.432 Å and c = 5.456 Å (Okudera et al., Acta Crystallographica B, 2018; COD 2108252). The relaxed volume is 13.9% larger. In the measured cell, the relaxed fractional coordinates put the farthest atom 0.37 Å from its measured place."], "notes_on_the_results": {"notes": ["Relaxed Bi₂WO₆: space group Pca2_1, which is within 0.1 Å of space group Aea2, 36 atoms in the primitive cell, 15.41 Å³ per atom, 8.35 g/cm³", "Neighbours: Bi1 and Bi2 have 6 O at 2.25 to 2.65 Å [1 more O at 3.11 to 3.15 Å]. W has 6 O (4 at 1.82 to 1.89 and 2 at 2.33 to 2.34 Å) [WO₆ octahedron, uneven bonds, angles 79 to 102°]. O1 and O2 have 1 W at 1.89 Å and 2 Bi at 2.49 to 2.58 Å. O3 and O4 have 2 W (1 at 1.82 and 1 at 2.33 to 2.34 Å) (152 to 153° apart). O5 and O6 have 4 Bi at 2.25 to 2.65 Å. The shortest Bi–Bi distance is 3.84 Å and Bi–W 3.96 Å.", "DFT ends in this structure both from the starting structure and from a learned potential's guess.", "Formation energy: −1.976 eV per atom, from rhombohedral Bi (space group R-3m), bcc W (space group Im-3m) and O₂ molecules.", "Magnetism: no moments survive from a start with parallel spins.", "Band gap (vdW-DF2): 2.42 eV. Whether it is direct is left open, since the calculated cell is nearly 2 copies of a smaller one, whose bands it folds together. Spin–orbit coupling, which is left out, may narrow this gap. In our tests on 266 insulators with bismuth, pooled over methods from PBE and r²SCAN to hybrids and G₀W₀, it took 0.45 eV off the gap in the median, and up to 1.7."], "on_the_method": {"caveats": ["Whether it is direct is left open, since the calculated cell is nearly 2 copies of a smaller one, whose bands it folds together. Spin–orbit coupling, which is left out, may narrow this gap. In our tests on 266 insulators with bismuth, pooled over methods from PBE and r²SCAN to hybrids and G₀W₀, it took 0.45 eV off the gap in the median, and up to 1.7."]}}, "run_times": {"this_calculation": ["The learned potential PET-MAD, first guess at the structure, which DFT may not use (36 atoms): 10 s on 4 vCPUs (AMD EPYC).", "VASP, vdW-DF2 single point, 2 runs (36 atoms, 12 k-points, spin-polarised, light settings): 4.3 to 18 min each on 32 vCPUs (AMD EPYC).", "The learned potential PET-OMat, finite-difference Hessian to precondition DFT's relaxation, 4 runs (36 atoms): 13 to 18 s each on 4 vCPUs, summing to 62 s.", "VASP, vdW-DF2 relaxation, 4 runs (36 atoms): from 12 min (12 k-points, 7 steps) to 37 min (12 k-points, 10 steps) on 32 vCPUs, summing to 82 min.", "VASP, vdW-DF2 single point with band energies (36 atoms, 18 k-points, bands at 52 k-points): 19 min on 32 vCPUs (AMD EPYC).", "Together these used 66 vCPU-hours."]}}